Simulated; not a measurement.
{"formula": "W3Al4", "space_group": "I4/mmm", "property": "electric field gradients and quadrupole couplings", "method": {"name": "r²SCAN", "program": "dft", "known_error": "In our tests on 74 crystals, 83 quadrupole couplings of various elements lay typically 10% from the measured ones, and within 25% four times in five, though small ones can be far off."}, "notes": ["The gradients are for atoms at rest. Vzz is the tensor's principal value of largest size. A coupling is the size of eQVzz/h, for the isotope's tabulated quadrupole moment Q (Stone, IAEA, INDC(NDS)-0833, 2021). A site's number counts its element's sites in the structure's order.", "Spin–orbit coupling is left out, which can move the gradients at and beside W. In our tests it moved some heavy elements' by next to nothing, and Bi's in Bi₂Se₃ by over half.", "We haven't compared a gradient at W1 and W2 with measurement, so the known error doesn't cover it."], "caution": "Some of these results are doubtful; see the notes after them.", "structure": {"cell": {"a": 3.223, "c": 20.59}, "sites": [["W", "2a", 0, 0, 0], ["W", "4e", 0, 0, 0.2837], ["Al", "4e", 0, 0, 0.1435], ["Al", "4e", 0, 0, 0.4304]], "relaxed_in": "r²SCAN", "starting_structure": "a calculated one from the Alexandria database"}, "values": {"sites": {"W1": {"Vzz_1e21_V_per_m2": 16.7, "asymmetry": 0.0}, "W2": {"Vzz_1e21_V_per_m2": 0.72, "asymmetry": 0.0}, "Al1": {"Vzz_1e21_V_per_m2": -1.2, "asymmetry": 0.0, "Vzz_axis": "along c (towards a neighbouring W)", "isotope": "27Al", "quadrupole_coupling_size_MHz": 4.24, "highest_NQR_line_MHz": 1.27}, "Al2": {"Vzz_1e21_V_per_m2": -0.66, "asymmetry": 0.0, "Vzz_axis": "along c (towards a neighbouring Al)", "isotope": "27Al", "quadrupole_coupling_size_MHz": 2.35, "highest_NQR_line_MHz": 0.704}}}, "ground_state": {"method": "r²SCAN", "program": "dft", "energy_above_hull_meV_per_atom": 113, "magnetic_order": "none"}, "notes_on_the_results": {"notes": ["By Löwdin's projections, Al1's p orbital along the axis of Vzz holds 0.81 electrons, and the two across it 0.72 each on average; Al2's p orbital along the axis of Vzz holds 0.79 electrons, and the two across it 0.74 each on average. These counts move charge from anions to cations, so they compare only between sites with like neighbours, and to about 0.03 electron. In our tests an imbalance of under 0.2 electron followed the gradient poorly.", "At W1 and W2, a coarser mesh of k-points may change the gradient by up to a quarter, or by 0.04 × 10²¹ V/m² where it is small."]}, "run_times": {"this_property": ["r²SCAN single point with electric field gradients (7 atoms, 3,888 k-points): 9 s on 16 vCPUs (AMD EPYC).", "r²SCAN single point with electric field gradients (7 atoms, 2,048 k-points): 15 s on 4 vCPUs (AMD EPYC).", "r²SCAN single point (7 atoms, 1,125 k-points): 10 s on 4 vCPUs (AMD EPYC).", "Together these used 4.1 vCPU-minutes."]}}